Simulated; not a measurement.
{"formula": "HgCdO2", "space_group": "R-3m", "property": "point defect", "of": {"defect": "F on O's site"}, "method": {"name": "r²SCAN supercell at one k-point, searched from several starting structures in PBEsol, relaxed in VASP, given its energies by single points in our DFT code, corrected for its size, and set against HSE06's band edges", "program": "VASP 6.6.1 for the supercells' structures, with our DFT code for their energies, our DFT code for the band edges and the permittivity, and pydefect 0.10.1 for the correction", "known_error": "Twenty donors' levels were 0.15 eV from measured ones on average, but the seven deeper than 0.1 eV were 0.4 off and the worst 1.4; formation energies were 0.5 eV off for Schottky and Frenkel pairs, nearly all in halides, and a like calculation of neutral oxygen vacancies was 0.8 eV off. All those tests but the oxygen vacancies' had VASP's energies for the supercells, and not our DFT code's. The cells weren't relaxed again in our DFT code, which would usually change the energies only slightly. A capture's relaxation and emission peak are more sensitive to that."}, "notes": ["Charges from +1 to −1 were calculated, in a supercell of 48 atoms whose images lie 9.6 Å apart. There, at one mean-value k-point, away from Γ, VASP relaxed eleven defect structures with PBEsol, and then, with r²SCAN, the best at each charge that the defect held. A relaxation stops, often at its first step in the second functional, once it is predicted to gain under 4 meV more in the first or 8 meV in the second, and that gain is counted. One that runs out of steps may have up to 50 meV left. The size correction (after Kumagai and Oba) uses a static permittivity of 7.4 to 10.5 by axis.", "Only the nearest neighbours are listed, so longer bonds may be left out.", "The remaining notes are on the crystal's structure and ground state.", "The gap of an oxide of Zn, Cd, In or tetravalent Sn in r²SCAN is often half the real one."], "caution": "Some of these results are doubtful; see the notes after them.", "structure": {"cell": {"a": 3.49, "c": 18.682}, "sites": [["Hg", "3a", 0, 0, 0], ["Cd", "3b", 0, 0, 0.5], ["O", "6c", 0, 0, 0.1057]], "relaxed_in": "r²SCAN", "starting_structure": "a calculated one from the Materials Project"}, "values": {"host_band_gap_eV": 1.92, "stable_charges": [1, 0], "further_charges_may_be_stable": true, "transition_levels": [{"charges": "+1/0", "above_valence_band_eV": 1.72, "below_conduction_band_eV": 0.2}], "formation_energy_with_fermi_level_at_valence_band_top_eV": {"+1": -0.49, "0": 1.22}, "formation_energy_with_fermi_level_in_mid_gap_eV": 0.46, "growth_for_these_energies": {"chemical_potentials_from_elements_at_0_K_eV": {"F": -2.94, "O": -0.9}, "in_equilibrium_with": ["elemental Hg", "solid CdO from the Materials Project", "solid Cd₄OF₆ from the Materials Project"]}, "unpaired_electrons": {"+1": 0, "0": 1}, "capture_of_a_carrier": {"charge_before": 0, "captures": "hole", "zero_phonon_line_eV": 1.71, "relaxation_energy_eV": null, "mean_phonon_energy_meV": null, "huang_rhys_factor": null, "classical_barrier_to_nonradiative_capture_eV": null, "emission_peak_if_radiative_eV": null, "emission_width_at_300_K_eV": null}}, "ground_state": {"method": "r²SCAN", "program": "our DFT code", "energy_above_hull_meV_per_atom": 0, "magnetic_order": "none"}, "notes_on_the_results": {"notes": ["Aligned by the mean electrostatic potential, HSE06's valence-band top lies 0.70 eV below r²SCAN's, and its conduction-band bottom 0.35 eV above r²SCAN's, whose gap is 0.87 eV with the supercell's settings. These values leave out spin–orbit coupling, which widens the ground state's gap by 0.04 eV. Unless it is said below, a deep level stays put while those edges move, so its depth changes by that edge's shift.", "The formation energies and levels are from single points in our DFT code with r²SCAN, at the same k-point, on the structures that VASP relaxed: the perfect cell's and the defect's at charges of +1, 0 and −1. The elements' energies are our DFT code's too, as the chemical potentials are. The structures, the spins, the orbitals that decide which states count and the relaxation that follows a capture are VASP's. So are r²SCAN's own gap and band edges above.", "At a charge of +1, it has 1 Hg at 2.03 Å and 3 Cd at 2.49 Å, where O had 1 Hg at 1.97 Å and 3 Cd at 2.31 Å. At a charge of 0, with one unpaired electron and 57% of the atoms' spin on one O and one Hg, it has 1 Hg at 2.28 Å and 3 Cd at 2.32 Å, where O had 1 Hg at 1.97 Å and 3 Cd at 2.31 Å. At a charge of −1, it has 3 Cd at 2.23 to 2.63 Å and 1 Hg at 2.42 Å, where O had 1 Hg at 1.97 Å and 3 Cd at 2.31 Å, and lies 0.4 Å off the site, and one Hg atom has moved 0.8 Å off its site.", "By these energies the crystal can't form from O₂ at 1000 K and 1 bar (−1.10 eV for O), so the growth that needs the least of that gas is taken, whether or not it is the best.", "At a charge of 0 the defect can capture a hole from the valence-band top, which frees 1.71 eV. The energy that the atoms then give to phonons is uncertain, since before they move the captured carrier may lie partly in a band, so it isn't given, and nor is what follows from it. Any error in HSE06's gap passes into these energies.", "The energy at a charge of −1 turns on whether one of its orbitals shifts with a band edge from r²SCAN to HSE06, so neither that nor its levels are settled. Whether a charge more negative than 0 is stable isn't known, since that turns on an energy that this method can't give.", "These numbers aren't settled, and are only for information. With the Fermi level at the valence-band top, the formation energy came out at 3.12 eV at a charge of −1. Counted from the valence-band top, the runs put the level (0/−1) at 1.90 eV.", "With the Fermi level less than 0.49 eV above the valence-band top its energy is below zero, so it would form until it had pushed the Fermi level back."]}, "run_times": {"this_property": ["Our DFT code, HSE06 single point (4 atoms, 256 k-points): 15 s on 16 vCPUs (AMD EPYC).", "Our DFT code, r²SCAN single point with band energies (4 atoms, 432 k-points, bands at 4 k-points): 5 s on 4 vCPUs (AMD EPYC).", "Our DFT code, r²SCAN DFPT Γ-point phonons, permittivity and Born charges with their ground state (4 atoms, 432 k-points, 1,372-point k-mesh for the density and further k-points of its own for the field's response): 41 s on 16 vCPUs (AMD EPYC).", "pydefect, finite-size charge corrections, 12 runs: 2 to 3 s each on 4 vCPUs (AMD EPYC), summing to 26 s.", "Our DFT code, r²SCAN single point, 4 runs (48 atoms, 1 k-point): from 32 s (charged cell) to 75 s (spin-polarised) on 4 vCPUs (Intel Xeon), summing to 3.3 min.", "Its runs, timed or not, include those on the perfect crystal, and any on an element, but not those behind its hull of competing phases."]}}